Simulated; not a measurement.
{"reaction": "[MoOF₄(OH)]⁻ + H⁺ + e⁻ ⇌ [MoOF₄(H₂O)]⁻", "what": "Reduction of Mo(VI) with 4 × fluoride, at a net charge of −1, to Mo(V), with a proton for each electron", "ligand": {"name": "fluoride", "as_a_neutral_molecule": "HF", "SMILES_without_its_movable_protons,_and_with_its_donors_numbered": "[F-:1]"}, "about": "An equilibrium in water at 25 °C and infinite dilution, of the sort that decides what wet etches, cleans and polishes dissolve and keep in solution. A complex here has one central atom, and is given in its lowest form found, with whatever number of bound waters that has. Ions and ligands are crossed to fill series, so many of these species would really precipitate, polymerise or react further, or form too slowly to be seen, and none of that is considered.", "series": ["Reduction of M(VI) with 4 × fluoride, at a net charge of −1, to M(V), with a proton for each electron", "Reduction of Mo(VI) with 4 × L, at a net charge of −1, to Mo(V), with a proton for each electron", "Reduction of Mo(VI) with n × fluoride, at a net charge of −1, to Mo(V), with a proton for each electron", "Reduction of Mo(VI) with 4 × fluoride, at a net charge of q, to Mo(V), with a proton for each electron"], "method": {"solvent": "There are two models of the water, both inside a continuum. The fuller one gives each solute 12 explicit outer waters, beyond any that are bound to its centre. The other has no outer waters. The continuum has no hydrogen bonds, and hydrates small or highly charged ions too weakly, so without outer waters a reaction that neutralises charge is often too favourable by many powers of ten.", "structures": "The learned potential OrbMol-v2, with a cheap continuum and corrections from DFT, searched the number of bound waters, the donors, the protons' places, the shape and the conformation. The lowest forms were then relaxed in B3LYP-D4 by PySCF, in C-PCM water with SMD's radii, with def2-SVP on H to F, def2-TZVP on heavier atoms (less the main groups' f functions), and diffuse functions on N, chalcogens and halogens. They were ranked by their free energy in ωB97M-V, the main method, less 8 kJ/mol for each bound water, which is our estimate of its gain from outer waters. The lowest was given outer waters, as were any close second and any likely form with one or two more bound waters, which may last only among outer ones. The lowest of those was then taken, by that method and the potential's vibrations, or by DFT's own where those were in doubt. It's used in every method. The model with no outer waters uses the form from which that cluster was begun, which needn't be its own lowest. Except under its clusters, a species is described below as it is with no outer waters.", "outer_waters": "The learned potential searched about 250 arrangements of the outer waters on that form, and B3LYP-D4 relaxed the whole of the likeliest cluster in which the solute keeps its protons and ligands. Its vibrations are from one-sided differences of DFT's forces, less the potential's estimate of their anharmonic error. A solute X has the chemical potential of X(H₂O)₁₂, less that of (H₂O)₁₂ at a twelfth of the liquid's concentration. One minimum so stands for the liquid's many arrangements. Bound waters may come off as it relaxes, which leaves more than 12 outer ones, and those further ones are subtracted at water's own chemical potential. The solute's conformation isn't searched again among the waters, so it may keep an inner hydrogen bond that they would really open. A free ligand, or an ion with only water's ligands, usually has the mean of two or three independent searches. Any CCSD(T) value with outer waters is ωB97M-V's, plus what CCSD(T) changes in the reaction without them, in which each proton is for this counted as H₃O⁺ less H₂O. There is none if a species has another form among the waters.", "free_energies": "All methods share the terms for nuclear motion: a rigid rotor with B3LYP-D4's unscaled harmonic vibrations, from differences of its forces, with Grimme's free-rotor entropy for modes under about 100 cm⁻¹. Small imaginary wavenumbers, which waters' nearly free turns often give, count as real. The terms include the spin's multiplicity and the symmetry number, which for a complex and its clusters is that of its donors on the nearest ideal polyhedron, halved if it's chiral and its ligand isn't. A linear complex has the whole molecule's, if that is larger. Other forms, conformers and orbital degeneracy aren't counted. Solutes are at 1 mol/L, and water is the pure liquid.", "stand_ins": "So it searched again, with a closed-shell element standing in for the centre, for the forms and outer waters of [MoOF₄(OH)]⁻, and for the forms and outer waters of [MoOF₄(H₂O)]⁻. DFT relaxed both results with the real element, and the second was taken if it was clearly lower or a new form.", "energies": "Final energies are single points by PySCF, in the def2-TZVPD basis with density fitting, in SMD's continuum of water at 25 °C, with SMD18's radii for Br and I and at least 2 Å for each metal. Elements past Kr have def2's scalar-relativistic core potentials, and there is no other relativity, no spin–orbit coupling and no counterpoise correction. The second continuum is C-PCM, with 1.2 times the van der Waals radii (1.32 Å for H, and at least 2.4 Å for metals) and no surface tensions. The values in a vacuum are on the same structures. There most ions with two or more negative charges don't bind their last electrons, which only the basis holds in. Open shells are unrestricted. Several fillings of the centre's open shell were tried where its levels lie close.", "water": "With outer waters, a water molecule's chemical potential is the step from (H₂O)₁₂ to (H₂O)₁₃, by the means of about 16 searches of each. Without them, it's that of one molecule in the continuum, at 55.34 mol/L.", "electrons": "The electron is at the standard hydrogen electrode, with H₂ gas at 1 bar calculated in the same method.", "properties": "Charges, spins and Wiberg's bond orders are of ωB97M-V's orbitals in SMD, in intrinsic atomic orbitals that are built on the free atoms' Hartree–Fock orbitals. The frontier levels are that calculation's too, where the lowest empty one is often a diffuse state, and the dipole is about the centre of mass.", "tests": "Of 464 species that were searched again with twice the starts, 13 came out over 14 kJ/mol lower with outer waters, which is 2.5 powers of ten in a constant, and 13 as much higher. The largest fall was 25 kJ/mol. Of 925 searches of outer waters on ions that had several, 1 ended over 25 kJ/mol above their middle one, or the lower of two. Such a stray is left out, but wouldn't be noticed in a complex with a ligand, which nearly always has only one. In 189 reactions with no outer waters, ωB97M-V/def2-QZVPPD was 2.9 kJ/mol from the main method on average (4.2% of their free energies' mean size). In 189 reactions with no outer waters, ωB97M-V by Psi4 was 0.9 kJ/mol from the main method on average (1.3% of their free energies' mean size).", "runs": "The runs below include those on rival forms, whose warnings needn't apply to the forms that are used."}, "no_value_with_outer_waters": "No cluster of [MoOF₄(OH)]⁻ lasted in DFT: in 5 attempts, a hydroxide or hydronium ion split off.", "results": [{"model": "with no outer waters", "equation": "[MoOF₄(OH)]⁻ + H⁺ + e⁻ ⇌ [MoOF₄(H₂O)]⁻", "known_error": "Against 76 potentials that were measured, or follow from measured constants, ωB97M-V's values with no outer waters were 0.47 V off on average (83% of their mean size), with a mean error of +0.43. The other methods' average misses were: PBE0-D3(BJ) 0.36, r²SCAN-D4 0.27, LC-ωPBE-D3(BJ) 0.44, CCSD(T) 0.29 (on 12). Between like-charged cases that differ only in the ion or the ligand, the 104 changes were off by 29% of their measured mean size, and 99% of the 83 of 0.2 V or more had the right sign. Within one oxidation state, the 46 changes were off by 18% of their measured mean size, and 100% of the 35 of 0.2 V or more had the right sign. The check of ωB97M-V, whose marks were 0.3 V, 50% and 85%, was missed. For the 6 with this case's charges, the mean error was +0.29, with a standard deviation of 0.45. Too few have this ion or this ligand to give an error for those.", "standard potential against the hydrogen electrode, in V": {"ωB97M-V": 0.99, "PBE0-D3(BJ)": 0.8, "r²SCAN-D4": 0.33, "LC-ωPBE-D3(BJ)": 1.06}, "agreement": "The 4 methods agree in sign, and span 0.73, or 74% of ωB97M-V's value. They share the structures and the model of the water, whose errors aren't in that spread.", "in_another_continuum": {"ωB97M-V in C-PCM": 0.96}}], "change_per_unit_of_pH_V": -0.059, "free_energy's_parts_kJ_per_mol, with H₂ as the reductant": {"ωB97M-V energy in a vacuum": -84.1, "ωB97M-V SMD solvation": -36.9, "B3LYP-D4 nuclear motion, with spin and symmetry": 25.4, "total with no outer waters": -95.5}, "species": [{"species": "[MoOF₄(OH)]⁻", "spin": "singlet", "coordination_number": 6, "shape": "octahedral", "opposite_each_other": ["F and F", "F and O", "F and OH"], "bonds_to_the_centre": [{"donor": "F", "B3LYP-D4_lengths_Å": [1.907, 1.907, 1.923, 2.019], "ωB97M-V_bond_orders": [0.62, 0.62, 0.58, 0.41]}, {"donor": "O", "B3LYP-D4_lengths_Å": [1.685], "ωB97M-V_bond_orders": [1.89]}, {"donor": "OH", "B3LYP-D4_lengths_Å": [1.879], "ωB97M-V_bond_orders": [0.95]}], "ωB97M-V_charges_e": {"Mo": 2.12, "F, on average": -0.58, "OH": -0.3, "O": -0.49}, "most_positive_proton": {"on": "O", "ωB97M-V_charge_e": 0.425, "B3LYP-D4_bond_length_Å": 0.975}, "ωB97M-V_levels_eV": {"highest filled": -11.951, "lowest empty": -1.249}, "ωB97M-V_dipole_D": 3.52, "ωB97M-V_SMD_solvation_energy_kJ_per_mol": -229.0, "B3LYP-D4_zero_point_energy_kJ_per_mol": 64.4, "symmetry_number": 1, "searched": {"relaxations by the learned potential": 528, "constitutions ranked by DFT": 14, "forms that DFT began to relax": 19}, "B3LYP-D4_harmonic_wavenumbers_cm⁻¹": "123 140 175 221 237 265 287 298 310 433 510 531 564 579 656 716 994 3727", "B3LYP-D4_atoms_Å": "Mo 0.000 0.000 0.000; F -0.885 0.995 1.365; F 1.615 0.699 0.775; F 1.136 -0.601 -1.409; F 0.000 1.751 -1.006; O -1.577 -0.307 -0.974; O -0.041 -1.473 0.817; H -1.863 0.393 -1.590"}, {"species": "[MoOF₄(H₂O)]⁻", "spin": "doublet", "spins_tried": ["doublet"], "ωB97M-V_⟨S²⟩": 0.756, "coordination_number": 6, "shape": "distorted octahedral", "opposite_each_other": ["F and F", "F and F", "H₂O and O"], "bonds_to_the_centre": [{"donor": "F", "B3LYP-D4_lengths_Å": [1.949, 1.949, 1.952, 1.955], "ωB97M-V_bond_orders": [0.55, 0.55, 0.55, 0.54]}, {"donor": "O", "B3LYP-D4_lengths_Å": [1.675], "ωB97M-V_bond_orders": [1.93]}, {"donor": "H₂O", "B3LYP-D4_lengths_Å": [2.432], "ωB97M-V_bond_orders": [0.15]}], "ωB97M-V_charges_e": {"Mo": 1.94, "F, on average": -0.62, "H₂O": 0.1, "O": -0.56}, "ωB97M-V_spin_on_the_centre": 0.93, "most_positive_proton": {"on": "O", "ωB97M-V_charge_e": 0.428, "B3LYP-D4_bond_length_Å": 0.971}, "ωB97M-V_levels_eV": {"highest filled": -8.542, "lowest empty": 0.509}, "ωB97M-V_dipole_D": 5.07, "ωB97M-V_SMD_solvation_energy_kJ_per_mol": -265.9, "B3LYP-D4_zero_point_energy_kJ_per_mol": 91.5, "symmetry_number": 4, "searched": {"relaxations by the learned potential": 528, "constitutions ranked by DFT": 13, "forms that DFT began to relax": 16}, "other_forms": [{"form": "[MoOF₄]⁻", "spin": "doublet", "shape": "square pyramidal", "donors": {"F": 4, "O": 1}, "free_energy_above_it_with_no_outer_waters_kJ_per_mol": {"ωB97M-V": 5.0, "PBE0-D3(BJ)": -1.9, "r²SCAN-D4": 4.8, "LC-ωPBE-D3(BJ)": 0.7}}], "B3LYP-D4_harmonic_wavenumbers_cm⁻¹": "41 121 138 141 190 198 218 223 243 264 273 412 496 526 534 550 563 1006 1578 3757 3831", "B3LYP-D4_atoms_Å": "Mo 0.000 0.000 0.000; F -1.770 -0.365 -0.744; F -0.881 1.104 1.343; F 1.633 1.002 0.374; F 0.730 -0.346 -1.774; O -0.431 2.076 -1.192; O 0.298 -1.431 0.818; H -1.256 2.526 -0.945; H -0.475 1.978 -2.157", "its_clusters_with_outer_waters": [{"hydrogen_bonds_given_to_the_outer_waters": 2, "hydrogen_bonds_taken_from_them": 6, "ωB97M-V_charge_on_them_e": -0.09, "B3LYP-D4_bonds_to_the_centre_Å": {"F": [1.955, 1.957, 1.957, 2.007], "O": [1.672], "H₂O": [2.266]}, "ωB97M-V_chemical_potential_less_that_with_no_outer_waters_kJ_per_mol": -6.7}], "the_first_cluster's_B3LYP-D4_atoms_Å": "Mo 0.000 0.000 0.000; F -1.954 -0.018 0.092; F 0.017 0.827 1.829; F 1.818 0.660 -0.288; F -0.122 -0.276 -1.934; O -0.478 2.139 -0.576; O 0.329 -1.559 0.507; H -1.276 2.596 -0.189; H 0.192 2.845 -0.762; O -2.573 3.356 0.569; H -2.510 2.921 1.451; H -3.433 3.030 0.194; O -4.914 2.257 -0.297; H -4.571 1.629 -0.977; H -4.971 1.714 0.523; O -4.740 0.759 2.053; H -3.893 1.101 2.419; H -5.401 0.935 2.739; O -2.299 1.843 2.862; H -1.464 1.399 2.605; H -2.143 2.216 3.743; O 1.238 4.209 -0.980; H 1.233 4.682 -1.826; H 0.928 4.858 -0.289; O -3.745 0.377 -1.967; H -3.126 0.747 -2.636; H -3.148 0.116 -1.238; O 3.150 2.900 0.564; H 2.827 2.004 0.340; H 2.660 3.463 -0.074; O 0.483 5.672 1.143; H -0.491 5.826 1.132; H 0.626 4.889 1.726; O 1.211 3.362 2.517; H 1.977 3.216 1.913; H 0.635 2.601 2.327; O -2.269 6.015 1.030; H -2.520 6.509 0.235; H -2.466 5.066 0.817; O 2.317 0.149 3.289; H 1.506 0.383 2.799; H 2.681 1.005 3.559; O -1.664 1.248 -3.637; H -1.034 0.759 -3.068; H -1.476 2.182 -3.459"}], "run_times": ["a search by a learned potential (OrbMol-v2, with a cheap continuum), with single points by B3LYP-D4 in C-PCM water in PySCF, 3 runs (3 to 11 atoms): 18 to 117 s each on 8 vCPUs (AMD EPYC).", "relaxation of the likeliest forms by B3LYP-D4 in C-PCM water, in PySCF, 2 runs (3 to 8 atoms): 17 to 230 s each on 4 vCPUs (AMD EPYC, Intel Xeon).", "a search by a learned potential (OrbMol-v2, with a cheap continuum), with single points and forces by B3LYP-D4 in C-PCM water in PySCF, 2 runs (9 to 11 atoms): 69 to 130 s each on 8 vCPUs (AMD EPYC).", "relaxation of the likeliest forms by B3LYP-D4 in C-PCM water, in PySCF, 4 runs (9 to 11 atoms): 66 to 295 s each on 8 vCPUs (AMD EPYC).", "a search by a learned potential (OrbMol-v2, with a cheap continuum and a closed-shell stand-in for the centre), with single points and forces by B3LYP-D4 in C-PCM water in PySCF, 2 runs (11 to 12 atoms): 123 to 224 s each on 8 vCPUs (AMD EPYC).", "vibrations by B3LYP-D4 in C-PCM water, in PySCF, 5 runs (2 to 9 atoms): 5 to 202 s each on 4 vCPUs (AMD EPYC, Intel Xeon).", "def2-TZVPD single points in PySCF, in four functionals in SMD water, and in ωB97M-V also in C-PCM and a vacuum, 7 runs (2 to 9 atoms): 5 to 201 s each on 4 vCPUs (AMD EPYC, Intel Xeon).", "a search for forms with more bound waters by a learned potential (OrbMol-v2, with a cheap continuum), with single points by B3LYP-D4 in C-PCM water in PySCF (11 atoms): 30 s on 8 vCPUs (Intel Xeon).", "a search of outer waters by a learned potential (OrbMol-v2, with a cheap continuum), 2 runs (44 to 45 atoms): 715 to 866 s each on 32 vCPUs (AMD EPYC).", "relaxation with outer waters by B3LYP-D4 in C-PCM water, in PySCF, 4 runs (44 to 45 atoms): 615 to 1,939 s each on 16 vCPUs (AMD EPYC).", "a search of outer waters by a learned potential (OrbMol-v2, with a cheap continuum), with a closed-shell stand-in for the centre, 2 runs (44 to 45 atoms): 971 to 1,102 s each on 32 vCPUs (AMD EPYC).", "vibrations with outer waters by B3LYP-D4 in C-PCM water, in PySCF, 2 runs (45 atoms): 1,443 to 1,732 s each on 32 vCPUs (AMD EPYC).", "def2-TZVPD single points in PySCF, in three functionals in SMD water (45 atoms): 956 s on 16 vCPUs (AMD EPYC).", "relaxation by B3LYP-D4 in C-PCM water, in PySCF (2 atoms): 17 s on 4 vCPUs (AMD EPYC)."]}